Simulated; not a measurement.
{"material": "amorphous Hf₅₀Si₂₃Lu₁₆Al₁₁ oxide", "nominal_atomic_percent": {"Al": 3.84, "Hf": 17.45, "Lu": 5.58, "O": 65.1, "Si": 8.03}, "how_its_cells_were_made": "The learned potential PET-MAD-S 1.6 cooled 6 melts of about 101 atoms (starting temperature 4300 to 4500 K) at 95 to 99 K/ps, with its pressure corrected to DFT's, to 45% of their starting temperature, and then to 300 K in a few ps. VASP, in r²SCAN+rVV10 without spin, then relaxed each glass's atoms and volume at 0 K. Springs kept the hot anions from pairing. So fast a quench leaves more disorder than a real glass has, and the composition may really crystallise or unmix.", "cell": "Number 3 of 6. One cell's values scatter about the glass's.", "atoms_in_the_cell": {"Al": 3, "Hf": 18, "Lu": 5, "O": 64, "Si": 8}, "structure": {"method": "A learned potential's quench, last relaxed in r²SCAN+rVV10 by our DFT code.", "cubic_cell_side_angstrom": 10.598, "positions_angstrom": {"Al": [[4.89, 4.15, 5.51], [6.5, 7.22, 6.52], [4.92, 3.75, 1.73]], "Hf": [[0.88, 9.13, 10.51], [4.23, 5.92, 7.61], [0.16, 6.5, 8.72], [1.53, 5.57, 5.94], [7.45, 4.57, 8.15], [1.16, 7.1, 3.18], [6.48, 9.78, 4.43], [4.63, 10.05, 7.78], [6.0, 6.44, 10.33], [9.3, 1.3, 8.89], [3.31, 8.33, 5.44], [1.62, 1.55, 0.31], [9.86, 4.09, 0.13], [9.25, 7.39, 5.32], [2.89, 9.95, 2.42], [4.78, 2.95, 9.33], [10.17, 2.7, 3.41], [10.07, 10.04, 3.11]], "Lu": [[2.74, 6.2, 0.27], [6.54, 1.81, 6.57], [7.21, 1.55, 1.53], [2.15, 1.29, 5.63], [8.01, 8.32, 1.43]], "O": [[6.41, 4.42, 9.82], [4.58, 9.06, 4.07], [9.07, 5.25, 9.2], [9.91, 8.38, 9.15], [5.47, 3.86, 7.51], [1.54, 3.28, 3.9], [2.64, 6.99, 6.95], [6.73, 3.76, 2.17], [1.92, 5.37, 2.25], [1.75, 9.04, 3.98], [1.88, 2.56, 7.14], [4.55, 3.5, 3.54], [9.25, 4.25, 2.12], [9.98, 9.17, 1.22], [2.96, 10.08, 6.58], [5.36, 2.4, 0.57], [8.11, 2.67, 7.83], [5.28, 1.32, 8.32], [0.22, 0.42, 9.96], [3.31, 0.99, 3.69], [2.85, 2.18, 9.44], [7.53, 7.92, 9.86], [0.09, 5.9, 4.51], [2.03, 8.06, 1.52], [9.15, 1.28, 2.54], [8.07, 8.05, 7.25], [9.83, 7.88, 3.32], [8.16, 5.56, 6.3], [1.66, 7.6, 9.48], [7.2, 7.96, 5.01], [8.15, 10.31, 8.69], [3.1, 3.09, 1.49], [7.82, 5.57, 3.82], [0.67, 3.08, 1.55], [9.83, 9.4, 5.29], [2.49, 10.33, 0.3], [2.59, 6.69, 4.48], [4.47, 2.2, 5.6], [4.92, 8.15, 6.91], [7.67, 6.14, 1.23], [6.0, 1.17, 3.58], [8.09, 0.69, 5.48], [4.66, 10.32, 1.62], [5.89, 10.39, 6.27], [7.01, 10.24, 0.62], [8.68, 2.39, 10.55], [7.96, 9.71, 3.08], [6.33, 6.33, 8.13], [5.37, 5.93, 5.8], [3.18, 4.46, 8.95], [5.75, 8.03, 1.1], [10.28, 0.75, 7.19], [1.13, 0.46, 2.21], [0.02, 6.96, 6.75], [0.52, 2.95, 9.48], [4.94, 9.49, 9.62], [1.01, 4.8, 7.82], [9.17, 3.51, 4.88], [3.28, 4.6, 6.13], [0.68, 5.48, 10.51], [6.64, 3.61, 5.25], [0.07, 1.04, 4.68], [4.67, 5.34, 1.02], [4.25, 6.79, 9.47]], "Si": [[7.78, 4.96, 2.31], [1.97, 3.78, 2.4], [1.86, 3.43, 8.48], [8.36, 8.69, 8.71], [4.62, 1.91, 3.99], [5.53, 9.56, 0.52], [7.95, 4.52, 5.06], [9.62, 0.33, 5.81]]}}, "density": {"method": "The volume that VASP's r²SCAN+rVV10 gave after the learned potential's quench.", "known_error": "It was 4% from the measured density (root mean square) in 45 oxide glasses and dense films.", "g_per_cm3": 7.56}, "thermal_conductivity": {"method": "Calculated by the harmonic theory of Allen and Feldman, in r²SCAN+rVV10 without spin, by our plane-wave PAW DFT code. That relaxed the cell's atoms again at its volume, to 0.003 eV/Å, and found its force constants by perturbation theory, at 500 eV and Γ. They were interpolated to 4×4×4 wavevectors, with the long-ranged forces of the Born charges. A mode's diffusivity sums its couplings to the others by the heat flux, and we gave that sum's delta function a Gaussian's standard deviation of 1.3 meV, which is four spacings of the lower half of the modes. The modes have Bose–Einstein statistics, and the structure is frozen at every temperature. Anharmonicity, the long free paths of sound waves, any electrons' heat and a film's interfaces are left out.", "known_error": "It usually reads low, and it failed its check on films. For about 55 bulk oxide glasses at room temperature, it gave a median 0.8 of the measured value, and 0.65 to 1.1 for eight in ten. About a quarter of those were measured as diffusivities, which we multiplied by our own heat capacities. For 19 oxide and nitride films the median was 0.8 too, but that range was 0.5 to 1.6, and it predicted the changes between one laboratory's films no better than assuming none. In–Zn and In–Ga–Zn oxides read 0.45 to 0.75, and no oxide of Hf or Zr could be checked. Other temperatures are nearly unchecked, and the cold values can be much lower still, as Si₃N₄'s was at 100 K.", "at_300_k_w_per_m_k": 0.728, "along_x_y_and_z_at_300_k_w_per_m_k": [0.751, 0.727, 0.706], "by_temperature_w_per_m_k": {"100 K": 0.342, "150 K": 0.48, "200 K": 0.588, "250 K": 0.669, "300 K": 0.728, "400 K": 0.804, "500 K": 0.848, "600 K": 0.874}}, "dielectric_response": {"method": "Perturbation theory in r²SCAN+rVV10 by our DFT code, on a shifted 2×2×2 mesh, with the ions' part from the harmonic modes at Γ. One soft mode can dominate that part in a cell.", "known_error": "These weren't themselves checked against measurements. In 356 oxide cells both constants were a median 2% above those of a method in VASP, whose static constant erred by about 25% against measured oxides. That one was 1.6 to 1.8 times too high for five of nine films with much La or Zr, and only 0.4 to 0.6 of the four highest measured constants, those of Nb₂O₅, SrTa₂O₆, LaLuO₃ and a bismuth borate.", "electronic_dielectric_constant": 3.73, "static_dielectric_constant": 14.5, "mean_born_charges_e": {"Al": 3.08, "Hf": 4.78, "Lu": 3.8, "O": -2.22, "Si": 3.47}}, "run_times": ["r²SCAN+rVV10 relaxation, perturbation theory with a field and Allen–Feldman sums in our DFT code (98 atoms): 801 s on 16 vCPUs (AMD EPYC)."]}